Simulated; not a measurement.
{"material": "amorphous SiO₂/largely crystalline HfO₂ with an oxide layer of La", "family": "dipole layers between amorphous silica and largely crystalline hafnia", "design": {"dopant": "La", "codopant": null, "share": 50}, "added_cations_1e14_per_cm2": {"La": 7.26}, "method": "Learned potentials made this structure. NEP89 quenched the two films, and PET-MAD relaxed them, and then, with every mass set to 25 u, melted the middle of the stack at 5000 K, held it at 3200 K for 4.5 ps, cooled it to 1400 K in 9 ps and then to 100 K, and relaxed it. r²SCAN at 500 eV (PAW, Γ point, dipole correction) then relaxed it for up to 12 steps, towards 0.12 eV/Å. Atoms tagged 0 stayed where the potentials put them, and those tagged 2 moved as one body. The undoped stacks' and crystalline oxides' values were calculated beforehand in the DFT code, with the same PAW files. A threshold shift is the vacuum step of a blank, which is the same stack with a layer of HfO₂, less this stack's.", "check_against_measurements": "This method missed its check: for six elements, differences between mean shifts were 0.32 V off, where 0.25 was allowed and predicting no change gives 0.44. That supports a large change's direction, and not its size. The other quantities are unchecked.", "limits": "There is no silicon channel, gate metal or fixed charge, and the layer was put at the interface by hand. The potentials have no explicit long-range electrostatics. PET-MAD's energies favour large dipoles more than r²SCAN's do, so it probably exaggerates differences between layers. The slab's free faces can set its gap. The melt's height is fixed by an assumed volume for each oxide, which the added thickness mostly repeats.", "note": "This is one small glass. Its step scatters from glass to glass by 0.6 to 1.2 V, depending on the layer, so only the mean of many is a prediction. A state's shares are as the DFT code divides it among the atoms, and another division would give other shares.", "zero_of_the_shifts": "The blank only adds HfO₂ to HfO₂, which should shift nothing, yet its vacuum step lies 0.26 ± 0.05 V from that of the stack with no layer, for an unknown cause. So the zero of these shifts is unsure by about that much, and those from the blank were mostly more negative than the measured ones.", "threshold_shift_of_all_cells_V": {"mean": -0.573, "standard_error": 0.06, "cells": 127, "mean_from_the_stack_with_no_layer": -0.309}, "r2SCAN": {"vacuum_step_hafnia_less_silica_eV": -1.687, "slab_gap_eV": 3.829, "highest_filled_state_shares": {"Si": 0.02, "O": 0.95, "Hf": 0.01, "La": 0.02}, "lowest_empty_state_shares": {"Si": 0.0, "O": 0.39, "Hf": 0.6, "La": 0.0}, "threshold_shift_V": -0.617, "largest_force_left_eV_per_angstrom": 0.101, "dopants": {"La": {"effective_coordination_number": 5.94, "oxygen_bond_angstrom": 2.445, "share_of_its_oxygens_on_Si": 0.45, "share_of_its_oxygens_on_Hf": 0.61}}, "Si_O_Si_bridges": 42, "oxygens_on_one_Si": 12, "O_O_bonds": 0}, "structure_from_the_learned_potentials": {"cell_angstrom": [10.5, 10.5, 30.0], "elements": "Si O Si Si Si O O Si O O Si O O O O O Si O Si O O O O Si O Si Si O O O O Si O O O Si Si Si O O O Si Si Si Si O Si O O O O O O Si O O Si O O O O O O O O O Si O O Si O O Hf Hf O O O O Hf O Hf O O O O O O O Hf O O O O Hf Hf O O O Hf Hf O O Hf Hf O O O Hf O O O O O O O Hf Hf O Hf O O O O O O O O Hf O Hf O Hf Hf O O Hf O Hf O Hf O Hf Hf O O La O La O O La O O La La O O O O La O La O La", "tags": "00010100000110000111010101100011010000111011011010101100001101001110101121222121112211121121222212212221221122112221221111221112121121122122111111111111111111111111", "positions_angstrom": [[4.517, 4.554, 6.424], [3.075, 4.313, 7.117], [4.161, 9.939, 6.441], [9.755, 8.632, 13.088], [8.043, 7.101, 6.507], [4.409, 0.814, 10.423], [4.951, 3.144, 5.768], [3.866, 0.668, 8.922], [1.1, 3.578, 8.784], [8.564, 9.489, 8.873], [5.426, 1.963, 6.785], [7.151, 9.5, 11.211], [9.068, 0.803, 10.915], [9.339, 2.092, 8.512], [1.422, 2.11, 6.677], [8.844, 5.83, 5.91], [1.598, 0.598, 7.258], [4.302, 6.187, 14.203], [2.194, 1.219, 12.796], [9.617, 8.794, 11.421], [9.036, 8.365, 6.569], [3.21, 2.289, 12.158], [6.899, 2.22, 7.35], [9.16, 2.897, 14.538], [2.257, 0.732, 8.736], [5.124, 4.969, 11.0], [8.581, 9.78, 10.54], [7.51, 6.721, 8.004], [4.508, 1.939, 8.139], [8.569, 0.456, 6.616], [4.778, 2.536, 14.91], [1.259, 4.509, 15.085], [5.689, 4.797, 7.531], [5.837, 2.032, 12.399], [2.621, 10.382, 6.222], [6.006, 6.187, 8.303], [9.541, 4.578, 6.626], [8.461, 1.982, 7.131], [3.743, 5.34, 11.767], [5.601, 6.048, 9.858], [0.634, 5.52, 16.15], [9.264, 9.726, 7.405], [4.642, 2.136, 11.358], [3.334, 2.193, 15.443], [1.624, 3.633, 7.231], [0.743, 8.99, 13.655], [2.344, 8.838, 13.301], [5.227, 0.574, 5.97], [4.889, 3.474, 10.445], [0.638, 4.596, 6.367], [0.696, 1.539, 12.298], [5.017, 7.252, 7.582], [2.526, 3.608, 15.776], [3.131, 6.055, 13.104], [9.304, 4.631, 8.259], [4.519, 5.859, 5.433], [5.155, 7.275, 5.956], [0.322, 10.137, 7.45], [6.333, 5.135, 12.061], [2.59, 7.47, 12.492], [6.736, 7.377, 5.572], [10.294, 8.567, 16.599], [4.384, 8.617, 5.535], [4.37, 9.854, 8.081], [0.219, 3.352, 14.618], [9.876, 3.322, 10.734], [9.755, 2.02, 11.718], [8.979, 3.137, 6.109], [1.905, 5.186, 13.744], [10.008, 3.449, 9.144], [2.337, 1.316, 14.458], [8.254, 4.174, 14.976], [3.697, 2.895, 23.047], [1.984, 9.858, 20.603], [8.94, 1.484, 22.561], [3.699, 1.523, 24.521], [1.95, 4.013, 22.744], [3.737, 8.526, 20.887], [0.198, 2.898, 23.042], [7.189, 3.412, 20.92], [5.229, 10.106, 20.726], [1.683, 3.484, 18.921], [5.446, 1.484, 22.561], [3.695, 6.782, 24.492], [8.617, 1.0, 19.324], [4.081, 6.603, 16.952], [6.802, 7.525, 17.097], [1.952, 9.27, 22.733], [5.63, 4.897, 20.647], [3.497, 0.573, 20.52], [7.198, 4.343, 24.565], [6.234, 9.878, 15.974], [3.694, 4.34, 24.567], [0.201, 8.153, 23.013], [5.446, 5.491, 24.131], [8.946, 4.01, 22.75], [8.787, 8.835, 18.934], [3.704, 9.579, 24.551], [8.95, 0.228, 24.139], [1.77, 4.658, 20.565], [5.446, 4.011, 22.755], [0.2, 4.343, 24.56], [7.2, 8.149, 23.017], [5.211, 7.864, 15.494], [0.197, 6.783, 24.485], [5.443, 6.738, 22.539], [8.734, 1.533, 15.246], [7.129, 2.454, 18.932], [5.455, 9.267, 22.736], [1.95, 6.742, 22.535], [6.747, 1.623, 17.183], [2.058, 8.968, 18.784], [7.195, 1.525, 24.522], [0.202, 9.58, 24.551], [0.2, 1.524, 24.512], [9.072, 9.929, 20.561], [3.702, 8.15, 23.014], [7.195, 6.783, 24.493], [5.236, 0.239, 17.475], [5.248, 6.526, 19.453], [8.987, 3.493, 18.822], [8.714, 6.152, 18.554], [8.942, 6.739, 22.536], [7.204, 9.58, 24.556], [7.352, 6.024, 20.648], [3.728, 4.169, 20.901], [0.137, 3.317, 20.956], [1.949, 5.491, 24.124], [5.49, 9.128, 18.941], [7.195, 2.897, 23.048], [6.739, 6.549, 14.72], [8.942, 4.831, 20.363], [8.947, 5.491, 24.126], [0.422, 0.588, 20.294], [7.184, 9.02, 20.944], [5.453, 0.229, 24.14], [1.954, 1.486, 22.559], [0.072, 2.154, 19.056], [8.95, 9.268, 22.734], [1.953, 0.229, 24.137], [5.713, 3.949, 18.838], [3.845, 7.772, 18.627], [7.17, 7.465, 19.047], [3.541, 1.336, 16.829], [8.66, 9.578, 13.811], [8.714, 10.387, 16.833], [3.116, 8.79, 14.703], [0.276, 7.288, 18.615], [0.281, 1.038, 17.424], [2.49, 6.146, 19.182], [3.625, 4.536, 17.821], [5.672, 8.741, 13.666], [0.133, 5.836, 20.46], [6.042, 4.313, 14.163], [1.766, 9.874, 16.372], [9.272, 7.126, 13.462], [0.171, 8.623, 20.912], [3.977, 9.123, 17.017], [8.83, 2.535, 12.944], [6.728, 0.311, 13.673], [5.801, 1.045, 19.461], [8.789, 6.47, 15.79], [2.648, 10.2, 12.448], [7.026, 7.448, 12.44]]}, "structure_after_r2SCAN": {"cell_angstrom": [10.5, 10.5, 30.0], "elements": "Si O Si Si Si O O Si O O Si O O O O O Si O Si O O O O Si O Si Si O O O O Si O O O Si Si Si O O O Si Si Si Si O Si O O O O O O Si O O Si O O O O O O O O O Si O O Si O O Hf Hf O O O O Hf O Hf O O O O O O O Hf O O O O Hf Hf O O O Hf Hf O O Hf Hf O O O Hf O O O O O O O Hf Hf O Hf O O O O O O O O Hf O Hf O Hf Hf O O Hf O Hf O Hf O Hf Hf O O La O La O O La O O La La O O O O La O La O La", "tags": "00010100000110000111010101100011010000111011011010101100001101001110101121222121112211121121222212212221221122112221221111221112121121122122111111111111111111111111", "positions_angstrom": [[4.517, 4.554, 6.424], [3.075, 4.313, 7.117], [4.161, 9.939, 6.441], [9.624, 8.603, 13.065], [8.043, 7.101, 6.507], [4.397, 0.791, 10.427], [4.951, 3.144, 5.768], [3.866, 0.668, 8.922], [1.1, 3.578, 8.784], [8.564, 9.489, 8.873], [5.426, 1.963, 6.785], [7.069, 9.458, 11.147], [8.834, 0.86, 10.86], [9.339, 2.092, 8.512], [1.422, 2.11, 6.677], [8.844, 5.83, 5.91], [1.598, 0.598, 7.258], [4.065, 6.163, 14.015], [1.981, 1.166, 12.647], [9.565, 8.886, 11.417], [9.036, 8.365, 6.569], [2.962, 2.259, 11.99], [6.899, 2.22, 7.35], [8.906, 2.866, 14.443], [2.257, 0.732, 8.736], [4.955, 4.945, 10.915], [8.503, 9.795, 10.513], [7.51, 6.721, 8.004], [4.508, 1.939, 8.139], [8.569, 0.456, 6.616], [4.498, 2.598, 14.944], [1.02, 4.477, 14.938], [5.689, 4.797, 7.531], [5.571, 2.115, 12.456], [2.621, 10.382, 6.222], [6.006, 6.187, 8.303], [9.541, 4.578, 6.626], [8.461, 1.982, 7.131], [3.538, 5.343, 11.582], [5.554, 6.047, 9.842], [0.45, 5.519, 16.0], [9.264, 9.726, 7.405], [4.46, 2.158, 11.321], [3.048, 2.136, 15.349], [1.624, 3.633, 7.231], [0.614, 8.99, 13.641], [2.175, 8.8, 13.127], [5.227, 0.574, 5.97], [4.726, 3.452, 10.357], [0.638, 4.596, 6.367], [0.458, 1.477, 12.254], [5.017, 7.252, 7.582], [2.21, 3.527, 15.665], [2.891, 6.006, 12.932], [9.304, 4.631, 8.259], [4.519, 5.859, 5.433], [5.155, 7.275, 5.956], [0.322, 10.137, 7.45], [6.132, 5.044, 12.006], [2.293, 7.409, 12.336], [6.736, 7.377, 5.572], [10.073, 8.447, 16.392], [4.384, 8.617, 5.535], [4.37, 9.854, 8.081], [-0.045, 3.342, 14.491], [9.808, 3.354, 10.722], [9.56, 2.048, 11.669], [8.979, 3.137, 6.109], [1.697, 5.096, 13.579], [10.008, 3.449, 9.144], [2.156, 1.239, 14.3], [7.998, 4.117, 14.939], [3.495, 2.839, 22.788], [1.778, 9.766, 20.342], [8.738, 1.428, 22.303], [3.497, 1.467, 24.262], [1.748, 3.957, 22.486], [3.532, 8.456, 20.641], [-0.004, 2.842, 22.784], [6.992, 3.32, 20.659], [5.02, 10.048, 20.474], [1.471, 3.372, 18.654], [5.244, 1.428, 22.302], [3.493, 6.726, 24.233], [8.408, 0.927, 19.098], [3.98, 6.519, 16.735], [6.726, 7.593, 16.904], [1.75, 9.213, 22.474], [5.444, 4.813, 20.388], [3.287, 0.489, 20.242], [6.996, 4.287, 24.307], [5.926, 9.836, 15.683], [3.492, 4.284, 24.308], [-0.001, 8.097, 22.754], [5.244, 5.435, 23.872], [8.744, 3.954, 22.492], [8.62, 8.76, 18.72], [3.501, 9.523, 24.292], [8.748, 0.172, 23.88], [1.567, 4.527, 20.287], [5.243, 3.955, 22.496], [-0.002, 4.287, 24.301], [6.998, 8.093, 22.758], [4.993, 7.867, 15.23], [-0.005, 6.727, 24.226], [5.241, 6.682, 22.28], [8.507, 1.473, 15.092], [6.934, 2.367, 18.657], [5.253, 9.211, 22.477], [1.748, 6.686, 22.276], [6.498, 1.525, 16.942], [1.844, 8.856, 18.541], [6.993, 1.469, 24.264], [-0.0, 9.524, 24.292], [-0.002, 1.468, 24.253], [8.889, 9.866, 20.316], [3.5, 8.094, 22.756], [6.993, 6.727, 24.235], [4.986, 0.174, 17.255], [5.067, 6.458, 19.229], [8.788, 3.404, 18.534], [8.503, 6.065, 18.365], [8.74, 6.683, 22.277], [7.002, 9.524, 24.298], [7.154, 5.926, 20.45], [3.536, 4.057, 20.63], [-0.08, 3.211, 20.696], [1.747, 5.435, 23.865], [5.289, 9.069, 18.705], [6.993, 2.84, 22.789], [6.538, 6.535, 14.541], [8.737, 4.738, 20.092], [8.745, 5.434, 23.867], [0.223, 0.501, 20.042], [6.983, 8.916, 20.692], [5.251, 0.172, 23.881], [1.751, 1.43, 22.301], [-0.148, 2.049, 18.776], [8.748, 9.212, 22.475], [1.751, 0.173, 23.878], [5.553, 3.901, 18.563], [3.654, 7.682, 18.396], [6.986, 7.416, 18.859], [3.242, 1.232, 16.701], [8.514, 9.479, 13.852], [8.453, 10.203, 16.566], [3.039, 8.762, 14.472], [0.094, 7.186, 18.4], [0.055, 0.894, 17.186], [2.306, 6.039, 18.931], [3.459, 4.455, 17.59], [5.514, 8.655, 13.377], [-0.056, 5.722, 20.234], [5.798, 4.273, 14.12], [1.537, 9.766, 16.162], [9.165, 7.07, 13.315], [-0.016, 8.548, 20.676], [3.753, 9.037, 16.816], [8.58, 2.575, 12.838], [6.565, 0.218, 13.422], [5.595, 0.988, 19.23], [8.576, 6.422, 15.651], [2.421, 10.153, 12.244], [6.921, 7.316, 12.279]]}, "run_times": ["melt and quench of 2 cells with the learned potential PET-MAD, 64 runs (164 atoms): 2,375 to 5,383 s each on 4 vCPUs (AMD EPYC, Intel Xeon).", "r²SCAN relaxation, 128 runs (164 atoms): 133 to 978 s each on 16 vCPUs (AMD EPYC, Intel Xeon).", "HSE06 single point, 4 runs (164 atoms): 462 to 799 s each on 16 vCPUs (AMD EPYC, Intel Xeon)."]}